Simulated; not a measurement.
{"formula": "Cd2ZnTe3", "space_group": "Cc", "property": "point defect", "of": {"defect": "interstitial Cd"}, "method": {"name": "HSE06 supercell at one k-point, with the atoms held where r²SCAN+rVV10 left them after a search in PBEsol, and corrected for its size", "program": "VASP 6.6.1, with our DFT code for the band gap and the permittivities, and pydefect 0.10.1 for the correction", "known_error": "This sort of defect wasn't checked systematically, but donors' levels deeper than 0.1 eV were 0.3 eV from measured ones on average, and anion vacancies' 0.5 eV."}, "notes": ["Charges from +2 to 0 were calculated, in a supercell of 48 atoms whose images lie 11.9 Å apart. There, at one mean-value k-point, away from Γ, VASP relaxed seven defect structures with PBEsol, and then, with r²SCAN+rVV10, the best at each charge that the defect held. A relaxation stops, often at its first step in the second functional, once it is predicted to gain under 4 meV more in the first or 8 meV in the second, and that gain is counted. One that runs out of steps may have up to 50 meV left. The size correction (after Kumagai and Oba) uses a static permittivity of 10.5 to 10.6 by axis.", "Each charge's spin was chosen at a k-point that splits degenerate levels, and in PBEsol unless another came close there, so a higher one may be the true one. Only its likeliest places were calculated, so a lower one may have been missed. Only the nearest neighbours are listed, so longer bonds may be left out.", "The remaining notes are on the crystal's structure and ground state.", "The gap in r²SCAN+rVV10 is typically 20 to 30% too narrow, by our tests.", "With spin–orbit coupling a gap in r²SCAN+rVV10 is usually too narrow, so it needn't be nearer the real one than the gap without."], "caution": "Some of these results are doubtful; see the notes after them.", "structure": {"cell": {"a": 7.791, "b": 13.542, "c": 7.771, "beta": 109.16}, "sites": [["Cd", "4a", 0, 0.0845, 0], ["Cd", "4a", 0.0022, 0.2542, 0.4994], ["Zn", "4a", 0.0006, 0.4203, 0.9987], ["Te", "4a", 0.1166, 0.4253, 0.3602], ["Te", "4a", 0.1208, 0.2601, 0.8823], ["Te", "4a", 0.1423, 0.0843, 0.3832]], "relaxed_in": "r²SCAN+rVV10", "starting_structure": "a calculated one from the Alexandria database"}, "values": {"host_band_gap_eV": 1.76, "stable_charges": [2, 1, 0], "further_charges_may_be_stable": true, "transition_levels": [{"charges": "+2/+1", "above_valence_band_eV": 1.46, "below_conduction_band_eV": 0.3}, {"charges": "+1/0", "above_valence_band_eV": 1.53, "below_conduction_band_eV": 0.24}]}, "ground_state": {"method": "r²SCAN+rVV10", "program": "our DFT code", "energy_above_hull_meV_per_atom": 4, "magnetic_order": "none"}, "notes_on_the_results": {"notes": ["VASP then ran HSE06 on three of the defect's structures and on the perfect cell, with the atoms held. Those are the states that were stable in r²SCAN or might become so, and the hybrid hasn't tested any other charge. The valence-band top is the perfect cell's highest level, moved by r²SCAN's step from its k-point to the true top, and the gap of 1.8 eV is HSE06's by our DFT code. These values leave out spin–orbit coupling, which narrows the ground state's gap by 0.26 eV.", "As the Fermi level rises through the gap, the defect's charge goes from +2 to +1, then 0. (+2/+1) lies 1.46 eV above the valence-band top and 0.30 eV below the conduction-band bottom. (+1/0) lies 1.53 eV above the valence-band top and 0.24 eV below the conduction-band bottom. No negative state was found to be stable in the gap.", "Counting from the valence-band top, the study from r²SCAN+rVV10's energies, in the same gap, has (+2/+1) at 1.33 eV; (+1/0) at 1.40 eV.", "At a charge of +2, it has 4 Te at 2.84 Å, 4 Cd at 3.21 to 3.35 Å and 2 Zn at 3.30 to 3.34 Å. At a charge of +1, with one unpaired electron and 32% of the atoms' spin on one Cd, it has 4 Te at 2.93 to 2.97 Å, 4 Cd at 2.99 to 3.28 Å and 2 Zn at 3.29 to 3.42 Å. At a charge of 0, it has 4 Cd at 2.82 to 3.20 Å, 4 Te at 3.01 to 3.14 Å and 2 Zn at 3.25 to 3.41 Å.", "No run was made at a negative charge, since the search stops where PBEsol shows no level of the defect's own for more electrons, so such a state isn't ruled out.", "The charge +1 is stable by only 0.04 eV, which is within this method's error, so it may not be stable at all."]}, "run_times": {"this_property": ["Our DFT code, r²SCAN single point, 2 runs (12 atoms): 16 s (3×3×3 k-mesh) and 49 s (108 k-points) on 4 vCPUs (AMD EPYC).", "Our DFT code, r²SCAN single point with band energies (12 atoms, 3×3×3 k-mesh, bands at 80 k-points): 20 s on 16 vCPUs (AMD EPYC).", "Our DFT code, r²SCAN single point with band energies, 2 runs (12 atoms): 19 s (3×3×3 k-mesh, bands at 5 k-points) and 30 s (60 k-points, bands at 4 k-points) on 4 vCPUs.", "Our DFT code, HSE06 single point (12 atoms, 36 k-points): 2.8 min on 16 vCPUs (AMD EPYC).", "Our DFT code, r²SCAN DFPT Γ-point phonons, permittivity and Born charges with their ground state (12 atoms, 4×4×4 k-mesh, 6×6×6 k-mesh for the density and further k-points of its own for the field's response): 3.5 min on 16 vCPUs (AMD EPYC).", "pydefect, finite-size charge corrections, 9 runs: 2 to 3 s each on 4 vCPUs (AMD EPYC), summing to 19 s.", "Its runs, timed or not, include those on the perfect crystal, and the semilocal search for the defect's structures."]}}